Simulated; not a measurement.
{"material": "amorphous Si₇₀B₃₀ oxynitride with 43% N", "nominal_atomic_percent": {"B": 11.89, "N": 25.95, "O": 34.4, "Si": 27.75}, "how_its_cells_were_made": "The learned potential PET-MAD-S 1.6 cooled 6 melts of about 100 atoms (starting temperature 3900 to 4400 K) at 110 to 120 K/ps, with its pressure corrected to DFT's, to 45% of their starting temperature, and then to 300 K in a few ps. VASP, in r²SCAN+rVV10 without spin, then relaxed each glass's atoms and volume at 0 K. Springs kept the hot anions from pairing. So fast a quench leaves more disorder than a real glass has, and the composition may really crystallise or unmix.", "caution": "Some of these results are doubtful; see the notes after them.", "cell": "Number 6 of 6. One cell's values scatter about the glass's.", "atoms_in_the_cell": {"B": 12, "N": 26, "O": 35, "Si": 28}, "structure": {"method": "A learned potential's quench, last relaxed in r²SCAN+rVV10 by our DFT code.", "cubic_cell_side_angstrom": 10.661, "positions_angstrom": {"B": [[7.76, 7.36, 3.67], [1.23, 1.82, 4.86], [8.5, 7.81, 5.95], [5.46, 8.74, 1.48], [3.81, 3.86, 0.55], [9.6, 4.32, 1.99], [9.47, 2.29, 0.24], [9.71, 10.36, 8.12], [1.04, 9.28, 7.08], [0.4, 7.61, 2.18], [1.63, 6.24, 2.4], [5.41, 7.52, 5.48]], "N": [[8.8, 0.39, 2.87], [4.35, 9.4, 9.21], [2.27, 0.42, 10.28], [6.12, 0.75, 9.8], [6.48, 1.98, 1.82], [7.9, 5.02, 7.67], [1.56, 3.07, 4.15], [8.27, 7.73, 7.29], [3.95, 3.43, 1.94], [4.08, 1.36, 7.92], [5.62, 8.97, 5.18], [0.02, 2.13, 10.13], [8.59, 7.73, 4.67], [9.74, 8.16, 1.89], [10.46, 9.16, 7.83], [10.4, 1.78, 4.86], [1.14, 7.24, 3.41], [6.85, 7.02, 2.83], [8.48, 1.24, 0.22], [9.25, 3.02, 1.47], [2.14, 10.07, 7.64], [10.01, 7.31, 9.87], [5.29, 7.56, 0.62], [3.35, 4.24, 8.01], [1.88, 2.06, 1.51], [1.23, 6.97, 1.2]], "O": [[3.82, 6.85, 8.93], [3.59, 5.04, 0.03], [10.18, 0.92, 7.71], [10.37, 6.31, 7.44], [1.63, 2.17, 7.88], [9.87, 4.4, 3.32], [6.28, 7.2, 8.82], [0.11, 10.52, 1.15], [7.96, 2.32, 4.35], [4.62, 8.89, 2.53], [5.76, 1.02, 4.98], [8.08, 10.62, 5.51], [10.0, 4.39, 5.75], [3.88, 2.71, 10.31], [5.73, 3.54, 3.91], [7.96, 2.24, 8.38], [0.26, 9.72, 3.7], [2.83, 9.32, 4.23], [6.48, 3.12, 6.38], [4.34, 0.6, 1.28], [1.9, 4.93, 2.44], [6.37, 9.76, 1.23], [10.19, 3.7, 8.18], [2.14, 1.1, 5.58], [9.65, 5.44, 1.23], [5.79, 3.5, 8.83], [6.17, 4.78, 1.49], [7.68, 6.68, 0.34], [1.81, 8.45, 9.77], [6.05, 6.63, 6.27], [1.08, 8.56, 5.93], [1.54, 5.82, 9.38], [8.51, 10.29, 8.77], [6.2, 10.43, 7.33], [4.34, 7.14, 4.68]], "Si": [[7.06, 3.49, 7.84], [4.96, 7.77, 9.59], [10.53, 3.52, 4.5], [3.09, 5.41, 9.1], [5.63, 3.45, 2.3], [3.2, 1.46, 0.6], [4.3, 8.68, 4.07], [8.92, 0.98, 4.51], [1.35, 8.65, 4.34], [8.18, 1.69, 1.85], [9.21, 6.94, 0.68], [7.76, 0.95, 9.39], [7.03, 6.56, 7.56], [2.63, 9.73, 9.27], [2.52, 1.01, 7.18], [5.16, 0.11, 8.53], [6.44, 2.5, 4.91], [9.77, 7.64, 8.2], [4.24, 3.0, 8.54], [5.89, 0.62, 0.85], [9.64, 4.88, 7.24], [0.14, 2.25, 8.44], [0.91, 1.06, 0.46], [9.94, 9.84, 2.37], [2.3, 3.36, 2.63], [6.42, 6.42, 1.34], [6.44, 10.38, 5.73], [1.04, 7.1, 10.19]]}}, "density": {"method": "The volume that VASP's r²SCAN+rVV10 gave after the learned potential's quench.", "known_error": "It was 4% from the measured density (root mean square) in 45 oxide glasses and dense films.", "g_per_cm3": 2.52}, "thermal_conductivity": {"method": "Calculated by the harmonic theory of Allen and Feldman, in r²SCAN+rVV10 without spin, by our plane-wave PAW DFT code. That relaxed the cell's atoms again at its volume, to 0.003 eV/Å, and found its force constants by perturbation theory, at 500 eV and Γ. They were interpolated to 4×4×4 wavevectors, with the long-ranged forces of the Born charges. A mode's diffusivity sums its couplings to the others by the heat flux, and we gave that sum's delta function a Gaussian's standard deviation of 1.8 meV, which is four spacings of the lower half of the modes. The modes have Bose–Einstein statistics, and the structure is frozen at every temperature. Anharmonicity, the long free paths of sound waves, any electrons' heat and a film's interfaces are left out.", "known_error": "It usually reads low, and it failed its check on films. For about 55 bulk oxide glasses at room temperature, it gave a median 0.8 of the measured value, and 0.65 to 1.1 for eight in ten. About a quarter of those were measured as diffusivities, which we multiplied by our own heat capacities. For 19 oxide and nitride films the median was 0.8 too, but that range was 0.5 to 1.6, and it predicted the changes between one laboratory's films no better than assuming none. In–Zn and In–Ga–Zn oxides read 0.45 to 0.75, and no oxide of Hf or Zr could be checked. Other temperatures are nearly unchecked, and the cold values can be much lower still, as Si₃N₄'s was at 100 K.", "at_300_k_w_per_m_k": 1.07, "along_x_y_and_z_at_300_k_w_per_m_k": [0.968, 1.14, 1.1], "by_temperature_w_per_m_k": {"100 K": 0.453, "150 K": 0.68, "200 K": 0.849, "250 K": 0.975, "300 K": 1.07, "400 K": 1.2, "500 K": 1.29, "600 K": 1.34}}, "dielectric_response": {"method": "Perturbation theory in r²SCAN+rVV10 by our DFT code, on a shifted 2×2×2 mesh, with the ions' part from the harmonic modes at Γ. One soft mode can dominate that part in a cell.", "known_error": "These weren't themselves checked against measurements. In 356 oxide cells both constants were a median 2% above those of a method in VASP, whose static constant erred by about 25% against measured oxides. That one was 1.6 to 1.8 times too high for five of nine films with much La or Zr, and only 0.4 to 0.6 of the four highest measured constants, those of Nb₂O₅, SrTa₂O₆, LaLuO₃ and a bismuth borate.", "electronic_dielectric_constant": 2.9, "static_dielectric_constant": 5.48, "mean_born_charges_e": {"B": 2.04, "N": -2.08, "O": -1.81, "Si": 3.32}}, "notes_on_the_results": {"caution": ["In this cell, as last relaxed in r²SCAN+rVV10 by our DFT code, boron has only two neighbours within 2 Å at 2 of 12 sites. The learned potential's fast quench often leaves such atoms, which a real glass needn't have. In r²SCAN+rVV10, cells with them typically have a harmonic mode at 1,800 to 2,100 cm⁻¹, which cells without them lack."]}, "run_times": ["r²SCAN+rVV10 relaxation, perturbation theory with a field and Allen–Feldman sums in our DFT code (101 atoms): 370 s on 16 vCPUs (AMD EPYC)."]}